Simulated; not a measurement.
{"formula": "MgVPt2", "space_group": "P4/mmm", "property": "optical response and colour of a metal", "method": {"name": "r²SCAN", "program": "dft", "known_error": "In our tests on 21 metals, its reflectance near 633 nm missed the measured one by 4 percentage points in the median, but by 19 to 28 in copper, TiN and AuAl₂, and in an earlier test by 38 in VN."}, "notes": ["The spectrum is that of independent particles, without local fields or spin–orbit coupling. The free electrons' damping isn't calculated, but taken as 0.1 eV. The transitions between bands are smeared by 0.1 eV, and their lifetimes, which would smooth peaks and dips, are left out.", "A reflectance is a flat surface's at normal incidence, and the colour is that of its mirror reflection in daylight. They and ε are means over polarisations. The film is free-standing and has that mean ε, and the sunlight is AM1.5G. The sphere is far smaller than the wavelength, and a value for a range is a mean over photon energy.", "These are the figures of the magnetic order that is given, and can change much with that order. The plasma energy and colour can be far off if the moments are false. Its magnetic order, with its orbitals, has less symmetry than the structure, and so adds to any difference between polarisations. Domains, or warmth, would average that part out.", "The lowest plasmon is taken as the first energy at which ε₁ rises through zero with an ε₂ under 2, or under 5 if that zero is sharp. The strongest peak of energy loss can lie far higher. Over 8 eV ε₁ often grazes zero, so the plasmon can be many eV wide, and another zero could have counted. Its energy hasn't been tested against measurement.", "The remaining notes are on the crystal's structure and ground state.", "r²SCAN can give a metal moments that are too large, or that the real one lacks, and can choose the wrong order."], "caution": "The crystal's structure or ground state is in some doubt; see the notes after the results.", "structure": {"cell": {"a": 2.84, "c": 7.426}, "sites": [["Mg", "1a", 0, 0, 0], ["V", "1b", 0, 0, 0.5], ["Pt", "2h", 0.5, 0.5, 0.2577]], "relaxed_in": "r²SCAN", "starting_structure": "a calculated one from the Alexandria database"}, "values": {"unscreened_plasma_energy_of_free_electrons_eV": 3.65, "polarisation_of_plasmon_and_onset": "across c", "lowest_plasmon_eV": 10.8, "interband_onset_eV": null, "reflectance_percent": {"450 nm": 58, "550 nm": 61, "633 nm": 60, "650 nm": 60}, "permittivity_at_633_nm": {"ε1": -3.8, "ε2": 25}, "interband_ε2": {"0.5 eV": 78, "0.75 eV": 65, "1 eV": 61, "1.25 eV": 39, "1.5 eV": 35, "2 eV": 24, "3 eV": 15, "5 eV": 8.8}, "plasmonic_quality_−ε1/ε2_at_633_nm": 0.16, "colour_CIELAB": {"L*": 82, "a*": -2, "b*": 2, "C*": 3}, "sunlight_absorbed_by_an_opaque_piece_percent": 37, "daylight_through_a_10_nm_film_percent": 20, "width_of_hyperbolic_range_eV": null, "absorption_of_a_small_sphere_in_water_um2_per_um3": {"400 to 700 nm": 15, "700 to 1350 nm": 3.8}, "mean_interband_ε2_from_800_to_2500_nm": 54}, "ground_state": {"method": "r²SCAN", "program": "dft", "energy_above_hull_meV_per_atom": 42, "magnetic_order": "antiferromagnetic"}, "notes_on_the_results": {"notes": ["The free electrons' plasma energy is 3.65 eV (3.7 across c and 3.5 along c). The plasmon is given for light polarised across c, where the crystal conducts best. That polarisation's ε₁ first rises through zero at 0.59 eV, but with an ε₂ of 68 that is too damped to count as a plasmon. The lowest zero that is sharp, or has little loss, is the plasmon at 10.80 eV.", "For light polarised across c, the ε₂ of the transitions between bands is already over 1 at 0.3 eV, the lowest energy that is looked at, so no onset is given. A clear window, in which it stays under 1 just above the plasmon, is looked for only where the plasmon lies under 5 eV.", "At 633 nm, by axis, ε is 0.05 + 23i across c and −12 + 28i along c. Depending on the polarisation, the reflectance runs from 52 to 67%, a contrast of 15 points.", "The absorption of a small sphere of it in water has no strong, clear peak between 0.5 and 5 eV, but rises to 61 μm² per μm³ by 5 eV. The sphere's plasmon needs ε₁ near −3.5 and a small ε₂.", "From 3.17 eV to 4.14 eV, ε₁ is negative for one polarisation and positive for another, and that is the widest of several such stretches. But to count as hyperbolic it has to be larger in size than ε₂ in both, and no such range is 0.05 eV wide. Within that stretch it comes nearest at 3.52 eV, where ε is −3.4 + 15i across c and 1.4 + 10i along c.", "The order of its spins splits polarisations that the structure makes alike, so its contrast between polarisations and any hyperbolic range may owe something to that order, and aren't given as values.", "The remaining notes are on the crystal's structure and ground state.", "In its magnetic order, a distortion strains the crystal by up to 0.3%, which is averaged out in the structure that is given."]}, "run_times": {"this_property": ["r²SCAN single point with independent-particle optics (8 atoms, 720 k-points, 180-point k-mesh for the optics, 127 bands, k·p interpolation between the k-points, spin-polarised): 58 s on 16 vCPUs (AMD EPYC)."]}}